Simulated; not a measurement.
{"formula": "Mn2VSbO6", "space_group": "P2_1/c", "property": "Bader charges", "method": {"name": "r²SCAN+U (U = 1.7 eV on Mn and 1 eV on V), with Bader's analysis of the density", "program": "our DFT code", "known_error": "In our tests on over 100 crystals, our DFT code's and VASP's mean charges of an element differed by 0.01 e in the median, and by about 0.3 e at most, in perchlorates, where our DFT code's match a calculation with all the electrons."}, "notes": ["A Bader charge is not an oxidation state: in a salt it's usually smaller, and in an alloy it also counts how the atoms share the space.", "Our own script averages the atoms' charges, and gives any maximum of the density on a bond between two like atoms of a non-metal or metalloid to those atoms.", "The values leave out spin–orbit coupling.", "The remaining notes are on the crystal's structure and ground state.", "In our tests on oxides, the gap in r²SCAN with a U missed measured ones by 0.5 eV on average, and was about as often too wide as too narrow.", "r²SCAN+U can choose the wrong magnetic order, or give one to a crystal that really has none."], "values": {"mean_charges_e": {"Mn": 1.54, "V": 1.99, "Sb": 3.05, "O": -1.35}, "mean_basin_volumes_Å3": {"Mn": 10.0, "V": 8.0, "Sb": 8.7, "O": 11.9}}, "structure": {"cell": {"a": 5.229, "b": 5.378, "c": 9.242, "beta": 123.56}, "sites": [["Mn", "4e", 0.2329, 0.0487, 0.7454], ["V", "2a", 0, 0, 0], ["Sb", "2d", 0.5, 0, 0.5], ["O", "4e", 0.1294, 0.1904, 0.4414], ["O", "4e", 0.2427, 0.6953, 0.4305], ["O", "4e", 0.3783, 0.0601, 0.2566]], "relaxed_in": "r²SCAN+U (U = 1.7 eV on Mn and 1 eV on V)", "starting_structure": "a calculated one from the Open Quantum Materials Database"}, "ground_state": {"method": "r²SCAN+U", "program": "our DFT code", "energy_above_hull_meV_per_atom": 35, "magnetic_order": "antiferromagnetic"}, "run_times": {"this_property": ["Our DFT code, r²SCAN+U single point with Bader charges (40 atoms, 96 k-points, spin-polarised): 93 s on 16 vCPUs (AMD EPYC)."]}}